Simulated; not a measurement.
{"formula": "Ba6MgGa2", "space_group": "Immm", "property": "orbital make-up of the electronic states", "method": {"name": "r²SCAN, with Löwdin's projections of the states", "program": "our DFT code", "known_error": "In our tests on 61 crystals, our DFT code and VASP agreed within 0.05 eV on a centre and 1 point on a share nine times in ten, but another choice of orbitals often changes a share by 10 to 60% of itself, and typically moves a centre by 0.1 eV, or by 0.3 for an early metal's d and 0.7 for a metal's p."}, "notes": ["Our DFT code projects the states on free atoms' orbitals, made orthogonal by Löwdin's method, and our own script averages over energy, so counts and shares are approximate.", "A shell's centre is the mean energy of the middle 80% of its filled states, over all its element's atoms, and its marks are the means around their 10% and 90% points. Its count includes its share of the bonds, so a formally empty shell has one too.", "Energies are from the Fermi level, and states are counted down to −17 eV. A shell may have gaps between its marks, so its centre is a mean and needn't be a level. Weight in a distant band can pull a mark far out, and the centre too.", "Densities of states are of both spins, and are converged to about 5%, except beside narrow peaks and in dips. Those at the Fermi level are averaged over about 0.1 eV, so beside a steep edge they take in its tail.", "The rest of the states lies in shells that aren't named, such as most elements' outer s, or in no orbital, as between the atoms. Most metals' empty p shells aren't projected on, so their neighbours' counts and shares take in part of that weight.", "The empty d shell of Ba is projected on for the shares, and not for the counts.", "The d shell of Ba is wide enough to take in part of the neighbours' states, so its weight at the Fermi level can be too high.", "These states are calculated without spin–orbit coupling, which would split Ba 5p."], "caution": "The crystal's structure or ground state is in some doubt; see the notes after the results.", "structure": {"cell": {"a": 11.464, "b": 11.78, "c": 12.362}, "sites": [["Ba", "8l", 0, 0.192, 0.2409], ["Ba", "8m", 0.3257, 0, 0.3311], ["Ba", "8n", 0.2793, 0.1804, 0], ["Mg", "2a", 0, 0, 0], ["Mg", "2c", 0.5, 0.5, 0], ["Ga", "4g", 0, 0.3291, 0], ["Ga", "4j", 0.5, 0, 0.1012]], "relaxed_in": "r²SCAN", "starting_structure": "a calculated one from the Alexandria database"}, "values": {"filled_shells": {"Ba 5p": {"electrons_per_atom": 6.0, "centre_eV": -14.36, "lower_mark_eV": -14.6, "upper_mark_eV": -14.1}, "Ga 4s": {"electrons_per_atom": 1.6, "centre_eV": -5.4, "lower_mark_eV": -6.8, "upper_mark_eV": -3.4}, "Ga 4p": {"electrons_per_atom": 3.2, "centre_eV": -0.83, "lower_mark_eV": -4.5, "upper_mark_eV": -0.2}}, "states_at_the_fermi_level_per_eV_per_atom": 0.72, "mean_states_per_eV_per_atom_in_ranges_from_the_fermi_level": {"−1.5 to 0 eV": 0.93, "−0.3 to 0 eV": 1.24, "0 to 0.3 eV": 0.78, "0 to 1.5 eV": 1.11}, "shares_at_the_fermi_level_percent": {"Ba 5d": 54, "Ga 4p": 29, "the rest": 16}, "states_at_the_fermi_level_per_eV_per_atom_of_its_element": {"Ba 5d": 0.59, "Ga 4s": 0.015, "Ga 4p": 0.94}}, "ground_state": {"method": "r²SCAN", "program": "our DFT code", "energy_above_hull_meV_per_atom": 25, "magnetic_order": "antiferromagnetic"}, "notes_on_the_results": {"notes": ["Within 1.5 eV of the Fermi level the density of states, per eV and atom and averaged over about 0.1 eV, is highest (1.52) at +1.35 eV. Within 1.5 eV of the Fermi level it is lowest (0.46) at the lower end of that range.", "The remaining notes are on the crystal's structure and ground state.", "DFT often gives a metal weak moments that the real one lacks, so this one's may not be real.", "In its magnetic order, a distortion shifts atoms by up to 0.03 Å, which is averaged out in the structure that is given."]}, "run_times": {"this_property": ["Our DFT code, r²SCAN single point with density of states, with its SCF unconverged, 2 runs (36 atoms, 48 k-points, 196-point k-mesh for the density of states, spin-polarised): 39 to 50 min each on 16 vCPUs (Intel Xeon).", "Our DFT code, r²SCAN single point with density of states, 2 runs (36 atoms, 48 k-points, 196-point k-mesh for the density of states, spin-polarised): 63 to 69 min each on 32 vCPUs (Intel Xeon).", "Together these used 94 vCPU-hours.", "Of these, the runs added for the analysis of the shells (methods run: r²SCAN) used 47 vCPU-hours.", "Of these, the runs added for the analysis of the Fermi level (methods run: r²SCAN) used 47 vCPU-hours.", "A calculation may also rest on runs that weren't added for it."]}}